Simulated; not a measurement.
{"formula": "TlCuPSe3", "space_group": "P2_1/c", "property": "Bader charges", "method": {"name": "r²SCAN, with Bader's analysis of the density", "program": "our DFT code", "known_error": "In our tests on over 100 crystals, our DFT code's and VASP's mean charges of an element differed by 0.01 e in the median, and by about 0.3 e at most, in perchlorates, where our DFT code's match a calculation with all the electrons."}, "notes": ["A Bader charge is not an oxidation state: in a salt it's usually smaller, and in an alloy it also counts how the atoms share the space.", "Our own script averages the atoms' charges, and gives any maximum of the density on a bond between two like atoms of a non-metal or metalloid to those atoms.", "The values leave out spin–orbit coupling.", "The remaining notes are on the crystal's structure and ground state.", "r²SCAN puts Cu's and Ag's filled d levels too high, so such a compound's gap is typically 0.6 to 1.1 eV too narrow, and can close.", "With spin–orbit coupling a gap in r²SCAN is usually too narrow, so it needn't be nearer the real one than the gap without."], "caution": "The crystal's structure or ground state is in some doubt; see the notes after the results.", "structure": {"cell": {"a": 7.634, "b": 9.256, "c": 11.476, "beta": 130.62}, "sites": [["Tl", "4e", 0.2149, 0.032, 0.2537], ["Cu", "4e", 0.4162, 0.164, 0.734], ["P", "4e", 0.426, 0.6019, 0.4297], ["Se", "4e", 0.1763, 0.5259, 0.1931], ["Se", "4e", 0.27, 0.2226, 1.0064], ["Se", "4e", 0.2707, 0.7236, 0.5093]], "relaxed_in": "r²SCAN", "starting_structure": "a measured one from the Crystallography Open Database"}, "values": {"mean_charges_e": {"Tl": 0.61, "Cu": 0.34, "P": 0.38, "Se": -0.45}, "mean_basin_volumes_Å3": {"Tl": 32.7, "Cu": 16.0, "P": 14.9, "Se": 30.1}}, "ground_state": {"method": "r²SCAN", "program": "our DFT code", "energy_above_hull_meV_per_atom": 0, "magnetic_order": "none"}, "notes_on_the_results": {"notes": ["The remaining notes are on the crystal's structure and ground state.", "The ground state's band edges weren't searched for again with spin–orbit coupling, so its gap with that may be too wide."]}, "run_times": {"this_property": ["Our DFT code, r²SCAN single point with Bader charges (24 atoms, 72 k-points): 35 s on 16 vCPUs (AMD EPYC)."]}}